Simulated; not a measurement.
{"formula": "Sc2Fe3Ga", "space_group": "R-3m", "property": "orbital make-up of the electronic states", "method": {"name": "r²SCAN, with Löwdin's projections of the states", "program": "our DFT code", "known_error": "In our tests on 61 crystals, our DFT code and VASP agreed within 0.05 eV on a centre and 1 point on a share nine times in ten, but another choice of orbitals often changes a share by 10 to 60% of itself, and typically moves a centre by 0.1 eV, or by 0.3 for an early metal's d and 0.7 for a metal's p."}, "notes": ["Our DFT code projects the states on free atoms' orbitals, made orthogonal by Löwdin's method, and our own script averages over energy, so counts and shares are approximate.", "A shell's centre is the mean energy of the middle 80% of its filled states, over all its element's atoms, and its marks are the means around their 10% and 90% points. Its count includes its share of the bonds, so a formally empty shell has one too.", "Energies are from the Fermi level, and states are counted down to −12 eV, or −17 for Sc 3d, Ga 4s and Ga 4p. A shell may have gaps between its marks, so its centre is a mean and needn't be a level. Weight in a distant band can pull a mark far out, and the centre too.", "Densities of states are of both spins, and are converged to about 5%, except beside narrow peaks and in dips. Those at the Fermi level are averaged over about 0.1 eV, so beside a steep edge they take in its tail.", "The rest of the states lies in shells that aren't named, such as most elements' outer s, or in no orbital, as between the atoms. Most metals' empty p shells aren't projected on, so their neighbours' counts and shares take in part of that weight.", "The d shell of Sc is wide enough to take in part of the neighbours' states, so its weight in the filled states and at the Fermi level can be too high.", "The remaining notes are on the crystal's structure and ground state.", "r²SCAN puts the magnetic metals Cr, Fe and Co too low in energy beside many of their compounds, so one that has been made can seem unstable, most of all where that element is among its competing phases.", "r²SCAN can give a metal moments that are too large, or that the real one lacks, and can choose the wrong order."], "caution": "The crystal's structure or ground state is in some doubt; see the notes after the results.", "structure": {"cell": {"a": 5.041, "c": 12.419}, "sites": [["Sc", "6c", 0, 0, 0.3773], ["Fe", "9d", 0.5, 0, 0.5], ["Ga", "3a", 0, 0, 0]], "relaxed_in": "r²SCAN", "starting_structure": "a calculated one from the Alexandria database"}, "values": {"filled_shells": {"Sc 3d": {"electrons_per_atom": 1.9, "centre_eV": -1.61, "lower_mark_eV": -4.3, "upper_mark_eV": -0.3}, "Fe 3d": {"electrons_per_atom": 6.8, "centre_eV": -2.23, "lower_mark_eV": -3.7, "upper_mark_eV": -0.6}, "Ga 4s": {"electrons_per_atom": 1.3, "centre_eV": -7.18, "lower_mark_eV": -8.4, "upper_mark_eV": -3.2}, "Ga 4p": {"electrons_per_atom": 2.9, "centre_eV": -2.92, "lower_mark_eV": -5.1, "upper_mark_eV": -0.8}}, "states_at_the_fermi_level_per_eV_per_atom": 0.61, "mean_states_per_eV_per_atom_in_ranges_from_the_fermi_level": {"−1.5 to 0 eV": 1.09, "−0.3 to 0 eV": 0.61, "0 to 0.3 eV": 0.53, "0 to 1.5 eV": 0.74}, "shares_at_the_fermi_level_percent": {"Fe 3d": 49, "Sc 3d": 26, "Ga 4p": 6, "Ga 4s": 1, "the rest": 18}, "states_at_the_fermi_level_per_eV_per_atom_of_its_element": {"Sc 3d": 0.47, "Fe 3d": 0.6, "Ga 4s": 0.051, "Ga 4p": 0.22}}, "ground_state": {"method": "r²SCAN", "program": "our DFT code", "energy_above_hull_meV_per_atom": 22, "magnetic_order": "antiferromagnetic"}, "notes_on_the_results": {"notes": ["Within 1.5 eV of the Fermi level the density of states, per eV and atom and averaged over about 0.1 eV, is highest (1.50) at −0.80 eV. Within 1.5 eV of the Fermi level it is lowest (0.46) at +0.15 eV.", "The remaining notes are on the crystal's structure and ground state.", "Another structure of this formula, one built by analogy with a form of Sc₂Fe₃Al, in space group P6_3/mmc, lies 7 meV per atom below the crystal."]}, "run_times": {"this_property": ["Our DFT code, r²SCAN single point with density of states (12 atoms, 8×8×8 k-mesh, 15×15×15 k-mesh for the density of states, spin-polarised): 59 s on 16 vCPUs (AMD EPYC)."]}}